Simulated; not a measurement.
{"formula": "La2Cu3Ga", "space_group": "Fmmm", "property": "Bader charges", "method": {"name": "r²SCAN, with Bader's analysis of the density", "program": "our DFT code", "known_error": "In our tests on over 100 crystals, our DFT code's and VASP's mean charges of an element differed by 0.01 e in the median, and by about 0.3 e at most, in perchlorates, where our DFT code's match a calculation with all the electrons."}, "notes": ["A Bader charge is not an oxidation state: in a salt it's usually smaller, and in an alloy it also counts how the atoms share the space.", "Our own script averages the atoms' charges, and gives any maximum of the density on a bond between two like atoms of a non-metal or metalloid to those atoms.", "Electrons between the atoms, as in an electride, count as an atom's unless the density has a maximum there."], "values": {"mean_charges_e": {"La": 1.45, "Cu": -0.7, "Ga": -0.79}, "mean_basin_volumes_Å3": {"La": 23.2, "Cu": 20.1, "Ga": 23.1}}, "structure": {"cell": {"a": 7.97, "b": 8.634, "c": 15.087}, "sites": [["La", "8f", 0.25, 0.25, 0.25], ["La", "8g", 0.2382, 0, 0], ["Cu", "8i", 0, 0, 0.1675], ["Cu", "16m", 0, 0.2483, 0.4173], ["Ga", "8i", 0, 0, 0.3353]], "relaxed_in": "r²SCAN", "starting_structure": "a calculated one from the Alexandria database"}, "ground_state": {"method": "r²SCAN", "program": "our DFT code", "energy_above_hull_meV_per_atom": 37, "magnetic_order": "none"}, "run_times": {"this_property": ["Our DFT code, r²SCAN single point with Bader charges (12 atoms, 400 k-points): 25 s on 16 vCPUs (AMD EPYC)."]}}